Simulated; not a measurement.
{"formula": "Li3Co4O8", "space_group": "R-3m", "property": "electric field gradients and quadrupole couplings", "method": {"name": "r²SCAN+U (U = 2.3 eV on Co)", "program": "dft", "known_error": "In our tests on 74 crystals, none a known magnet or with a U, 83 quadrupole couplings lay typically 10% from the measured ones, but small ones can be far off, and in four salts with nearly degenerate d orbitals Fe's Mössbauer splittings were mostly 1.6 to 3 times too large."}, "notes": ["The gradients are for atoms at rest. Vzz is the tensor's principal value of largest size. A coupling is the size of eQVzz/h, for the isotope's tabulated quadrupole moment Q (Stone, IAEA, INDC(NDS)-0833, 2021). A site's number counts its element's sites in the structure's order.", "The gradients are those of the magnetic state, whose order, uneven filling of the orbitals or slight distortion can give a site a gradient or an asymmetry that the structure's symmetry forbids. Where it makes a site's atoms differ, the largest is given. An NQR line leaves out the hyperfine field of that order, which would split it.", "The remaining notes are on the crystal's structure and ground state.", "In our tests on oxides, the gap in r²SCAN with a U missed measured ones by 0.5 eV on average, and was about as often too wide as too narrow.", "r²SCAN+U can choose the wrong magnetic order, or give one to a crystal that really has none."], "caution": "The crystal's structure or ground state is in some doubt; see the notes after the results.", "structure": {"cell": {"a": 5.602, "c": 14.161}, "sites": [["Li", "9d", 0.5, 0, 0.5], ["Co", "3a", 0, 0, 0], ["Co", "9e", 0.5, 0, 0], ["O", "6c", 0, 0, 0.2605], ["O", "18h", 0.1629, 0.8371, 0.0702]], "relaxed_in": "r²SCAN+U (U = 2.3 eV on Co)", "starting_structure": "a calculated one from the Alexandria database"}, "values": {"sites": {"Li": {"Vzz_1e21_V_per_m2": -0.048, "asymmetry": 0.8, "isotope": "7Li", "quadrupole_coupling_size_MHz": 0.046, "highest_NQR_line_MHz": 0.026}, "Co1": {"Vzz_1e21_V_per_m2": 15.5, "asymmetry": 0.0, "Vzz_axis": "along c", "isotope": "59Co", "quadrupole_coupling_size_MHz": 158, "highest_NQR_line_MHz": 33.8}, "Co2": {"Vzz_1e21_V_per_m2": -0.38, "asymmetry": 0.02, "Vzz_axis": "at 23° to its shortest bond (to O)", "isotope": "59Co", "quadrupole_coupling_size_MHz": 3.83, "highest_NQR_line_MHz": 0.82}, "O1": {"Vzz_1e21_V_per_m2": -2.11, "asymmetry": 0.0, "isotope": "17O", "quadrupole_coupling_size_MHz": 1.31, "highest_NQR_line_MHz": 0.392}, "O2": {"Vzz_1e21_V_per_m2": 3.08, "asymmetry": 0.71, "isotope": "17O", "quadrupole_coupling_size_MHz": 1.9, "highest_NQR_line_MHz": 0.529}}}, "ground_state": {"method": "r²SCAN+U", "program": "dft", "energy_above_hull_meV_per_atom": 18, "magnetic_order": "antiferromagnetic"}, "notes_on_the_results": {"notes": ["By Löwdin's projections, Co1's d orbitals hold 7.10 electrons, and dxy + dx²−y² − (dxz + dyz)/2 − dz² is +0.44, with z along the axis of Vzz; Co2's d orbitals hold 7.27 electrons, and dxy + dx²−y² − (dxz + dyz)/2 − dz² is −0.04, with z along the axis of Vzz. These counts move charge from anions to cations, so they compare only between sites with like neighbours, and to about 0.03 electron. A positive imbalance makes Vzz more positive, but uneven p orbitals, which aren't counted, often outweigh it.", "The remaining notes are on the crystal's structure and ground state.", "The electrons with a U may settle in several states, and this is the lowest that a search found in this cell."]}, "run_times": {"this_property": ["r²SCAN+U single point with electric field gradients (30 atoms, 200 k-points, spin-polarised): 24 s on 16 vCPUs (AMD EPYC).", "r²SCAN+U single point (30 atoms, 200 k-points, spin-polarised): 27 s on 16 vCPUs (AMD EPYC).", "Together these used 14 vCPU-minutes."]}}